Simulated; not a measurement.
{"formula": "Hf4CuInN2", "space_group": "P-6m2", "property": "Bader charges", "method": {"name": "r²SCAN, with Bader's analysis of the density", "program": "our DFT code", "known_error": "In our tests on over 100 crystals, our DFT code's and VASP's mean charges of an element differed by 0.01 e in the median, and by about 0.3 e at most, in perchlorates, where our DFT code's match a calculation with all the electrons."}, "notes": ["Sites are numbered by element in the order of the structure's list, and are given only where an element's atoms differ by 0.05 e or more.", "A Bader charge is not an oxidation state: in a salt it's usually smaller, and in an alloy it also counts how the atoms share the space.", "Our own script averages the atoms' charges, and gives any maximum of the density on a bond between two like atoms of a non-metal or metalloid to those atoms.", "Electrons between the atoms, as in an electride, count as an atom's unless the density has a maximum there.", "The values leave out spin–orbit coupling."], "values": {"mean_charges_e": {"Hf": 1.56, "Cu": -1.33, "In": -0.9, "N": -2.0}, "charges_of_unlike_sites_e": {"Hf1": 1.44, "Hf2": 1.68}, "mean_basin_volumes_Å3": {"Hf": 14.1, "Cu": 20.8, "In": 25.4, "N": 11.9}}, "structure": {"cell": {"a": 3.223, "c": 14.071}, "sites": [["Hf", "2g", 0, 0, 0.3258], ["Hf", "2h", "1/3", "2/3", 0.147], ["Cu", "1a", 0, 0, 0], ["In", "1d", "1/3", "2/3", 0.5], ["N", "2i", "2/3", "1/3", 0.2361]], "relaxed_in": "r²SCAN", "starting_structure": "a calculated one from the Open Quantum Materials Database"}, "ground_state": {"method": "r²SCAN", "program": "our DFT code", "energy_above_hull_meV_per_atom": 89, "magnetic_order": "none"}, "run_times": {"this_property": ["Our DFT code, r²SCAN single point with Bader charges (8 atoms, 900 k-points): 99 s on 4 vCPUs (Intel Xeon)."]}}